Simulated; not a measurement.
{"formula": "Rb2Mg(SO4)2·6H2O", "space_group": "P2_1/c", "property": "elastic stiffness", "method": {"name": "r²SCAN, from the stresses under strains of about 1% with the atoms relaxed, at 0 K", "program": "dft", "known_error": "In our tests of r²SCAN on semiconductors and insulators without moments, the bulk modulus was typically 6% from the measured one (167 crystals), and the shear modulus 4%, mostly too high (57)."}, "notes": ["The constants are the independent ones, in Voigt's notation, with x along a and y in the plane of a and b.", "The first three moduli are a polycrystal's, as Hill's means of Reuss's and Voigt's bounds, and they give the sound speeds and the Debye temperature. The hydrostatic bulk modulus is a single crystal's, in the limit of zero pressure. The minimum conductivity is Cahill's estimate of what vibrations alone would carry in the same solid fully disordered, at high temperature, and isn't the crystal's.", "An elastically stable crystal can still have unstable vibrations.", "The remaining notes are on the crystal's structure and ground state.", "The gap in r²SCAN is typically 20 to 30% too narrow, by our tests."], "values": {"bulk_modulus_GPa": 26.6, "shear_modulus_GPa": 10.1, "young_modulus_GPa": 26.8, "poisson_ratio": 0.33, "elastically_stable": true, "elastic_constants_GPa": {"C11": 38.2, "C12": 20.1, "C13": 22.6, "C22": 45.2, "C23": 14.6, "C33": 42.4, "C44": 9.6, "C55": 14.6, "C66": 6.6, "C15": -5.3, "C25": 1.7, "C35": -2.8, "C46": -0.1}, "density_g_per_cm3": 2.41, "hydrostatic_bulk_modulus_GPa": 26.4, "bulk_modulus_bounds_GPa": [26.4, 26.7], "shear_modulus_bounds_GPa": [9.4, 10.7], "universal_anisotropy_index": 0.73, "bulk_over_shear_modulus": 2.64, "young_moduli_along_x_y_z_GPa": [20.9, 32.9, 28.8], "linear_compressibilities_along_x_y_z_per_TPa": [13.1, 11.9, 12.9], "longitudinal_sound_speed_km_per_s": 4.07, "transverse_sound_speed_km_per_s": 2.04, "mean_sound_speed_km_per_s": 2.29, "debye_temperature_K": 306, "minimum_lattice_thermal_conductivity_W_per_m_K": 0.92}, "measured": ["Measured: density 2.3859 g/cm³ (293 K).", "Measured: density 2.386 g/cm³ (monoclinic, 293 K)."], "structure": {"cell": {"a": 6.224, "b": 12.393, "c": 9.177, "beta": 105.71}, "sites": [["Rb", "4e", 0.343, 0.1514, 0.6292], ["Mg", "2a", 0, 0, 0], ["H", "4e", 0.013, 0.6869, 0.6485], ["H", "4e", 0.0754, 0.5976, 0.7728], ["H", "4e", 0.0871, 0.127, 0.2428], ["H", "4e", 0.3193, 0.0932, 0.2157], ["H", "4e", 0.3269, 0.6428, 0.5256], ["H", "4e", 0.3416, 0.5602, 0.401], ["S", "4e", 0.2726, 0.6383, 0.0973], ["O", "4e", 0.017, 0.1115, 0.8308], ["O", "4e", 0.0601, 0.6764, 0.1247], ["O", "4e", 0.1626, 0.1104, 0.1649], ["O", "4e", 0.2268, 0.5747, 0.9562], ["O", "4e", 0.2955, 0.5673, 0.4944], ["O", "4e", 0.3944, 0.5686, 0.2252], ["O", "4e", 0.4163, 0.7323, 0.0885]], "relaxed_in": "r²SCAN", "starting_structure": "a measured one from the Crystallography Open Database"}, "ground_state": {"method": "r²SCAN", "program": "dft", "energy_above_hull_meV_per_atom": 0, "magnetic_order": "none"}, "run_times": {"this_property": ["r²SCAN relaxation in a fixed cell for the elastic constants, 9 runs (62 atoms, 36 k-points): from 31 s (4 steps) to 65 s (7 steps) on 16 vCPUs (AMD EPYC), summing to 6.4 min."]}}